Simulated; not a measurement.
{"formula": "Ca2Al2O5", "space_group": "Ima2", "property": "surface energy and band edges", "of": {"face": "(3 1 0)", "terminations": ["O (out of CaO2), with CaAl at 0.41 Å, O at 0.59 Å, AlO2 at 1.00 Å, O at 1.41 Å, CaAl at 1.59 Å, CaO2 at 2.03 Å and O at 2.32 Å beneath it as cut", "CaO (out of CaO2), with O at 0.28 Å beneath it as cut"]}, "method": {"name": "r²SCAN on a slab", "program": "dft"}, "notes": ["The cut shares one plane's atoms unevenly between the two sides, and a face that ends in a whole plane can have very different values.", "The cut breaks 19.4 Ca–O (2.31 to 2.47 Å) and 8.8 Al–O (1.75 to 2.05 Å) bonds per nm², for the two new faces together.", "The slab's two sides differ, so its energy and stress are their means, and any pair of numbers is in the order of the terminations.", "The slab is bare and stoichiometric. A learned potential (PET-OMat) chose its cut.", "The remaining notes are on the crystal's structure and ground state.", "The measured crystal that matches it was made under high pressure, and may be only metastable at normal pressure.", "The gap in r²SCAN is typically 20 to 30% too narrow, by our tests."], "caution": "Some of these results are doubtful; see the notes after them.", "values": {"mean_surface_energy_J_per_m2": null, "ionisation_energy_eV": null, "electron_affinity_eV": null}, "structure": {"cell": {"a": 14.376, "b": 5.403, "c": 5.227}, "sites": [["Ca", "8c", 0.1073, 0.0245, 0], ["Al", "4a", 0, 0, 0.4937], ["Al", "4b", 0.25, 0.5745, 0.043], ["O", "4b", 0.25, 0.6364, 0.3795], ["O", "8c", 0.0103, 0.7477, 0.2448], ["O", "8c", 0.1412, 0.0561, 0.4794]], "relaxed_in": "r²SCAN", "starting_structure": "a measured one from the Crystallography Open Database", "slab": {"atoms": 90, "thickness_A": 17.9, "surface_cell": {"a": 5.23, "b": 11.14, "gamma": 76.4}}}, "ground_state": {"method": "r²SCAN", "program": "dft", "energy_above_hull_meV_per_atom": 0, "magnetic_order": "none"}, "notes_on_the_results": {"notes": ["As cut, the slab has an electric field inside, from a polar cut or from charge that passes between its sides, and it wasn't relaxed. Another termination of this face needn't have one. Such a field tilts a slab's levels, and makes its energy depend on its thickness. So its figures are unreliable, and none is given as a value."], "on_the_method": {"known_error": "None applies, since it gives no value."}}, "run_times": {"this_property": ["The learned potential PET-OMat, first guess at the structure, which DFT may not use (18 atoms): 7 s on 4 vCPUs (Intel Xeon).", "The learned potential PET-OMat, screening and relaxations of candidate slabs, 5 runs (at most 128 atoms): from 2.1 min (1 face) to 7.6 min (12 faces) on 16 vCPUs, summing to 20 min.", "r²SCAN single point, 17 runs: from 24 s (18 atoms, 1,100 k-points) to 12 min (90 atoms, 55 k-points, cell with vacuum) on 16 vCPUs, summing to 47 min.", "r²SCAN single point, 5 runs: from 9 s (18 atoms, 56 k-points) to 45 s (36 atoms, 30 k-points) on 4 vCPUs, summing to 1.8 min.", "r²SCAN single point (144 atoms, 42 k-points, cell with vacuum): 9.7 min on 32 vCPUs (AMD EPYC).", "r²SCAN relaxation in a fixed cell, 2 runs (4 k-points, cell with vacuum): 2.6 min (108 atoms, 5 steps) and 6.4 min (144 atoms, 7 steps) on 16 vCPUs (AMD EPYC).", "r²SCAN single point with band energies (144 atoms, 6 k-points, bands at 17 k-points, cell with vacuum): 9.4 min on 16 vCPUs (AMD EPYC).", "r²SCAN single point with band energies (18 atoms, 32 k-points, bands at 1 k-point): 14 s on 4 vCPUs (Intel Xeon).", "HSE06 single point with band energies (18 atoms, 32 k-points, bands at 1 k-point): 41 s on 16 vCPUs (Intel Xeon).", "HSE06 single point (108 atoms, 4 k-points, cell with vacuum): 26 min on 32 vCPUs (AMD EPYC).", "Together these used 42 vCPU-hours.", "These runs were for 5 cuts of its faces together."]}}